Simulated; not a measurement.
{"formula": "Ag2Al2Te3Se", "space_group": "C2", "property": "self-trapping of a carrier as a small polaron", "of": {"carrier": "electron"}, "method": {"name": "r²SCAN+rVV10 supercell at one k-point, searched from several distortions in PBEsol, with the carrier's self-interaction avoided by taking its energy from an orbital of the distorted, neutral cell and its forces from a run with a twentieth of it", "program": "VASP 6.6.1, with our DFT code for the permittivities", "known_error": "In 34 cases in oxides and halides, of which only three were free holes, it agreed with measurement on whether a carrier traps itself."}, "notes": ["A starting distortion around a single atom was calculated for Al and Ag, and for no other element.", "Only a few of the crystal's bonds and sites were distorted, so a trap elsewhere isn't ruled out.", "The values leave out spin–orbit coupling.", "The remaining notes are on the crystal's structure and ground state.", "r²SCAN+rVV10 puts Cu's and Ag's filled d levels too high, so such a compound's gap is typically 0.6 to 1.1 eV too narrow, and can close.", "With spin–orbit coupling a gap in r²SCAN+rVV10 is usually too narrow, so it needn't be nearer the real one than the gap without."], "values": {"trapping_energy_eV": 0.0}, "structure": {"cell": {"a": 13.175, "b": 6.289, "c": 6.218, "beta": 117.11}, "sites": [["Ag", "4c", 0.1188, 0, 0.8582], ["Al", "4c", 0.1205, 0.4774, 0.3822], ["Te", "2a", 0, 0.7102, 0], ["Te", "4c", 0.25, 0.7346, 0.7307], ["Se", "2b", 0, 0.27, 0.5]], "relaxed_in": "r²SCAN+rVV10", "starting_structure": "a calculated one from the Open Quantum Materials Database"}, "ground_state": {"method": "r²SCAN+rVV10", "program": "our DFT code", "energy_above_hull_meV_per_atom": 15, "magnetic_order": "none"}, "notes_on_the_results": {"notes": ["The supercell has 48 atoms, and its images lie 11.6 Å apart. In that cell, at one mean-value k-point, away from Γ, VASP relaxed three starting distortions with PBEsol, in which none bound the electron, and then the likeliest of them with r²SCAN+rVV10. In r²SCAN+rVV10, at that k-point, the undistorted cell's lowest empty orbital is 36% on Te, 24% on Ag, 21% on Al and 18% on Se, counting only what lies within spheres about the atoms, which would miss much of it if it is s-like.", "No self-trapped electron was found. From the likeliest starting structure it spread too far to count as localised in both functionals, even when the forces that it exerts on the atoms were artificially increased. So the trapping energy is given as 0. A large polaron, wider than the cell, isn't ruled out."]}, "run_times": {"this_property": ["Our DFT code, r²SCAN single point, 2 runs (8 atoms): 12 s (48 k-points) and 15 s (180 k-points) on 4 vCPUs (AMD EPYC).", "Our DFT code, r²SCAN single point with band energies, 2 runs (8 atoms, 48 k-points): 7 s (bands at 5 k-points) and 16 s (bands at 93 k-points) on 4 vCPUs (AMD EPYC).", "Our DFT code, r²SCAN DFPT Γ-point phonons, permittivity and Born charges with their ground state (8 atoms, 72 k-points, 6×6×6 k-mesh for the density and further k-points of its own for the field's response): 6 s on one H100 GPU.", "pydefect, finite-size charge corrections: 2 s on 4 vCPUs (AMD EPYC)."]}}